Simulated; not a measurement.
{"formula": "CdS", "space_group": "Pm-3n", "property": "band gap", "method": {"name": "HSE06, without phonons or spin–orbit coupling, but for the values that name the coupling", "program": "dft", "known_error": "In our tests on 150 semiconductors to which it gave 1 to 4 eV, HSE06 missed the measured gap by 0.3 eV on average, and was up to about 1 eV too narrow in ionic ones."}, "caution": "The crystal's structure or ground state is in some doubt; see the notes after the results.", "values": {"band_gap_eV": 2.33, "gap_type": "direct", "valence_top_at": "Γ", "conduction_bottom_at": "Γ", "least_direct_gap_eV": 2.33, "band_gap_with_spin_orbit_eV": 2.31}, "measured": ["Measured on CdS (phase not stated): band gap 2.43 eV (298 K, direct, bulk value).", "Measured on CdS (P63mc): band gap 2.4 eV (bulk).", "Measured on CdS (phase not stated): band gap 2.42 eV (direct, bulk).", "Measured on CdS (greenockite, P63mc): band gap 2.4 eV.", "Measured on CdS (wurtzite, P63mc): band gap 2.42 eV (at Γ)."], "structure": {"cell": {"a": 7.201}, "sites": [["Cd", "6c", 0.25, 0, 0.5], ["S", "6d", 0.25, 0.5, 0]], "relaxed_in": "r²SCAN+rVV10", "starting_structure": "a calculated one from the Alexandria database"}, "ground_state": {"method": "r²SCAN+rVV10", "program": "dft", "energy_above_hull_meV_per_atom": 138, "band_gap_eV": 1.69, "magnetic_order": "none"}, "notes_on_the_results": {"notes": ["The gap with spin–orbit coupling is HSE06's, less the 0.02 eV that the coupling takes from the gap in r²SCAN on this structure.", "The remaining notes are on the crystal's structure and ground state.", "The crystal lies 138 meV per atom above another structure of this formula, a measured one (COD 1011054) in space group P6_3mc."]}, "run_times": {"this_property": ["HSE06 single point (12 atoms, 32 k-points): 26 s on 16 vCPUs (Intel Xeon).", "r²SCAN single point, 2 runs (12 atoms): 5 s (32 k-points) and 7 s (5×5×5 k-mesh) on 4 vCPUs (Intel Xeon).", "r²SCAN single point with band energies, 3 runs (12 atoms, 32 k-points): from 6 s (bands at 2 k-points) to 30 s (bands at 14 k-points) on 4 vCPUs (Intel Xeon), summing to 43 s.", "r²SCAN+SOC single point with band energies (12 atoms, 32 k-points, with a search for the band edges over many further k-points): 10 s on 16 vCPUs (Intel Xeon).", "Together these used 13 vCPU-minutes.", "Of these, the runs added for a study of the band edges with spin–orbit coupling (methods run: r²SCAN, r²SCAN+SOC) used 6.3 vCPU-minutes.", "A calculation may also rest on runs that weren't added for it."]}}